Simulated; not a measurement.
{"formula": "SnS", "space_group": "Pnma", "property": "Seebeck coefficient against doping and temperature", "of": {"carriers": "holes"}, "method": {"name": "Boltzmann equation at a constant relaxation time, on HSE06's bands with spin–orbit coupling, as our own script fitted them to its levels and r²SCAN's", "program": "The DFT code and BoltzTraP2 26.3.1", "known_error": "In our tests on 16 doped crystals with gaps under 1 eV in r²SCAN, it missed 66 measured coefficients by 20 μV/K in the median, and nine in ten by under 70. Our checks add no k-points between the lines that a note describes, so a value can occasionally be off by several times what they show, above all where many bands cross near an edge, as in a supercell."}, "notes": ["Each mass is that of one parabolic band with as many holes and the same conductivity or Seebeck coefficient.", "The values without an axis are for grains of all orientations side by side.", "While one sign of carrier conducts, the coefficient depends on how the relaxation time changes with energy, and not on its length. The second set of values has scattering in proportion to the density of states, which in doped crystals missed measurements by more, nearly always falling short, and sometimes had the wrong sign.", "The highest power factor is sought among the dopings of 10¹⁷ to 10²¹ per cm³ that give the coefficient the carriers' own sign, and leave the Fermi level within 0.5 eV of the gap.", "Doping only moves the Fermi level in the static crystal's bands, which is crude at 10²¹ per cm³. Phonon drag and polarons are left out, and whether the crystal can be so doped or so heated isn't calculated."], "caution": "The crystal's structure or ground state is in some doubt; see the notes after the results.", "structure": {"cell": {"a": 11.177, "b": 3.956, "c": 4.444}, "sites": [["Sn", "4c", 0.1186, 0.25, 0.1289], ["S", "4c", 0.3501, 0.25, 0.0154]], "relaxed_in": "r²SCAN+rVV10", "starting_structure": "a measured one from the Crystallography Open Database"}, "values": {"net_doping_per_cm3": [1e+18, 1e+19, 1e+20, 1e+21], "seebeck_coefficient_microvolt_per_K": {"300 K": [510, 313, 134, 33], "600 K": [594, 397, 205, 66], "900 K": [638, 448, 254, 97]}, "seebeck_coefficient_with_scattering_by_density_of_states_microvolt_per_K": {"300 K": [468, 272, 103, 12], "600 K": [554, 356, 169, 25], "900 K": [573, 403, 210, 41]}, "seebeck_coefficient_by_axis_microvolt_per_K": {"a": {"300 K": [500, 304, 130, 61], "600 K": [622, 426, 244, 110], "900 K": [678, 509, 318, 148]}, "b": {"300 K": [524, 326, 140, 29], "600 K": [600, 402, 208, 61], "900 K": [641, 449, 253, 92]}, "c": {"300 K": [492, 296, 126, 31], "600 K": [580, 383, 193, 59], "900 K": [623, 434, 241, 84]}}, "conductivity_over_relaxation_time_1e18_per_ohm_m_s": {"300 K": [0.054, 0.54, 5.2, 42], "600 K": [0.05, 0.5, 4.9, 42], "900 K": [0.047, 0.47, 4.6, 40]}, "conductivity_over_relaxation_time_by_axis_1e18_per_ohm_m_s": {"a": {"300 K": [0.0089, 0.088, 0.79, 14], "600 K": [0.0086, 0.086, 0.86, 15], "900 K": [0.01, 0.1, 1.0, 15]}, "b": {"300 K": [0.088, 0.89, 9.2, 75], "600 K": [0.088, 0.88, 8.8, 73], "900 K": [0.084, 0.84, 8.3, 70]}, "c": {"300 K": [0.064, 0.63, 5.5, 38], "600 K": [0.053, 0.53, 4.9, 37], "900 K": [0.047, 0.46, 4.5, 34]}}, "undoped_seebeck_coefficient_microvolt_per_K": {"600 K": -369, "900 K": -259}, "undoped_seebeck_coefficient_with_scattering_by_density_of_states_microvolt_per_K": {"600 K": -839, "900 K": -547}, "undoped_seebeck_coefficient_by_axis_microvolt_per_K": {"a": {"600 K": -850, "900 K": -643}, "b": {"600 K": -212, "900 K": -95}, "c": {"600 K": -384, "900 K": -284}}, "undoped_conductivity_over_relaxation_time_1e18_per_ohm_m_s": {"600 K": 9e-05, "900 K": 0.0069}, "undoped_conductivity_over_relaxation_time_by_axis_1e18_per_ohm_m_s": {"a": {"600 K": 4e-05, "900 K": 0.0037}, "b": {"600 K": 0.00013, "900 K": 0.0098}, "c": {"600 K": 9.7e-05, "900 K": 0.0072}}, "undoped_carriers_of_each_sign_per_cm3": {"600 K": 570000000000000.0, "900 K": 4.8e+16}, "fermi_level_below_the_valence_band_top_eV": {"300 K": [-0.09, -0.03, 0.05, 0.31], "600 K": [-0.24, -0.12, 0.02, 0.3], "900 K": [-0.4, -0.22, -0.03, 0.27]}, "conductivity_mass_in_electron_masses": {"300 K": [0.52, 0.53, 0.55, 0.66], "600 K": [0.56, 0.57, 0.58, 0.68], "900 K": [0.6, 0.6, 0.61, 0.71]}, "seebeck_mass_in_electron_masses": {"300 K": [1.1, 1.1, 1.1, 1.1], "600 K": [1.1, 1.1, 1.1, 1.1], "900 K": [1.1, 1.1, 1.1, 1.2]}, "highest_power_factor_over_relaxation_time_1e10_W_per_m_K2_s": {"300 K": 9.3, "600 K": 22, "900 K": 39}, "doping_at_that_power_factor_per_cm3": {"300 K": 9e+19, "600 K": 2e+20, "900 K": 5e+20}, "seebeck_coefficient_at_that_power_factor_microvolt_per_K": {"300 K": 145, "600 K": 153, "900 K": 135}, "gap_of_these_bands_eV": 1.17}, "ground_state": {"method": "r²SCAN+rVV10", "program": "dft", "energy_above_hull_meV_per_atom": 0, "magnetic_order": "none"}, "notes_on_the_results": {"notes": ["The bands are r²SCAN's, corrected by a fit to HSE06's own levels at 46 k-points. Near the edges the fit misses a point that is left out of it by about 4 meV, on average.", "The bands have a gap of 1.17 eV.", "Within 0.3 eV of their top, the valence bands have maxima at a point near k = (0.03, 0, 0.46) (2 valleys) and at a point near k = (0, 0.29, 0) (2 valleys, 0.25 eV lower). Here k is in the reciprocal axes of the conventional cell. Valleys with a barrier of under 15 meV between them count as one. Where two bands cross, the interpolation can make the crossing look like a valley.", "The sums count the calculated bands' states within 1.2 eV of the band edges, with BoltzTraP2's limit on the Fermi function's argument (fd._FD_XMAX) set to 60. For the second set, our script finds the mean squared velocity at each energy in bins of 0.005 meV, on up to eight randomly shifted k-meshes.", "BoltzTraP2 interpolated the bands from 966 k-points that symmetry leaves distinct, and misses further points near the edges by about 2 meV. The crystal's lattice planes lie up to 11.2 Å apart, so each k-point near a band edge was put on a line of 12 across the zone, at right angles to those planes. As a check, the sums were repeated with lines of half as many, and with a Fourier series that is smoother from one line to the next, each time with other random shifts. That changes the given tables of Seebeck coefficients and conductivities by 2% or less, with a coefficient's size taken as at least 86 μV/K and at most 500.", "At 900 K and light doping, the undoped crystal's own electrons and holes shrink the second set's values. Those values then hang on the gap.", "The undoped values hang on the gap, and the coefficient above all on the assumption that electrons and holes have the same relaxation time. At 600 and 900 K they hold only for a perfect crystal, since a real one's defects can outnumber so few carriers. At 300 K so few carriers cross the gap that they aren't given.", "The remaining notes are on the crystal's structure and ground state.", "At its size, the gap in r²SCAN+rVV10 is typically 20 to 40% too narrow, by our tests, and can be under half the real one."]}, "run_times": {"this_property": ["r²SCAN single point, 2 runs (8 atoms): 6 s (50 k-points) and 12 s (210 k-points) on 4 vCPUs (AMD EPYC).", "r²SCAN single point with band energies, 4 runs (8 atoms, 50 k-points): from 9 s (bands at 6 k-points) to 16 s (bands at 91 k-points) on 4 vCPUs (AMD EPYC), summing to 50 s.", "r²SCAN+SOC single point with band energies, 11 runs (8 atoms, 50 k-points): from 10 s (bands at 12 k-points) to 2.2 min (bands at 134 k-points) on 16 vCPUs, summing to 12 min.", "r²SCAN+SOC single point with band energies, 2 runs (8 atoms, 50 k-points): 23 s (bands at 4 k-points) and 28 s (bands at 9 k-points) on 4 vCPUs (AMD EPYC).", "Gaussian-process model of a hybrid's correction to the bands, 3 runs: 1 s each on 4 vCPUs (Intel Xeon), summing to 3 s.", "HSE06+SOC single point with band energies, 2 runs (8 atoms, 30 k-points, light settings): 3.4 min (bands at 15 k-points) and 4.2 min (bands at 19 k-points) on 16 vCPUs (AMD EPYC).", "BoltzTraP2, band interpolation and Boltzmann transport, 3 runs (8 atoms, 8 bands): from 30 s to 45 s (both of those: 966 irreducible k-points) on 4 vCPUs (AMD EPYC), summing to 2.0 min.", "BoltzTraP2, band interpolation and search for valleys (8 atoms, 8 bands, 437 irreducible k-points): 15 s on 4 vCPUs (AMD EPYC).", "Together these used 5.5 vCPU-hours."]}}